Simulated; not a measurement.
{"formula": "AgTaO3", "space_group": "R-3c", "property": "Seebeck coefficient against doping and temperature", "of": {"carriers": "holes"}, "method": {"name": "Boltzmann equation at a constant relaxation time, on r²SCAN's bands with spin–orbit coupling", "program": "The DFT code and BoltzTraP2 26.3.1", "known_error": "In our only tests with gaps over 1 eV in r²SCAN, on three oxides and TiCoSb, whose gaps reach 2.2 eV, it fell short of all 14 measured coefficients, typically by a third."}, "notes": ["BoltzTraP2 interpolated the bands from 380 k-points that symmetry leaves distinct, and misses further points near the edges by about 1 meV.", "Each mass is that of one parabolic band with as many holes and the same conductivity or Seebeck coefficient.", "The values without an axis are for grains of all orientations side by side.", "While one sign of carrier conducts, the coefficient depends on how the relaxation time changes with energy, and not on its length. The second set of values has scattering in proportion to the density of states, which in doped crystals missed measurements by more, nearly always falling short, and sometimes had the wrong sign.", "Doping only moves the Fermi level in the static crystal's bands, which is crude at 10²¹ per cm³. Phonon drag and polarons are left out, and whether the crystal can be so doped or so heated isn't calculated.", "The remaining notes are on the crystal's structure and ground state.", "r²SCAN puts Cu's and Ag's filled d levels too high, so such a compound's gap is typically 0.8 to 1.5 eV too narrow, and can close."], "caution": "Some of these results are doubtful; see the notes after them.", "values": {"net_doping_per_cm3": [1e+18, 1e+19, 1e+20, 1e+21], "seebeck_coefficient_microvolt_per_K": {"300 K": [771, 573, 375, 183], "600 K": [842, 644, 446, 249], "900 K": [886, 688, 490, 292]}, "seebeck_coefficient_with_scattering_by_density_of_states_microvolt_per_K": {"300 K": [712, 514, 317, 131], "600 K": [798, 599, 401, 205], "900 K": [850, 651, 453, 256]}, "seebeck_coefficient_by_axis_microvolt_per_K": {"a": {"300 K": [767, 568, 371, 178], "600 K": [836, 638, 440, 243], "900 K": [879, 681, 482, 285]}, "c": {"300 K": [789, 590, 393, 204], "600 K": [862, 664, 465, 268], "900 K": [907, 709, 511, 314]}}, "conductivity_over_relaxation_time_1e18_per_ohm_m_s": {"300 K": [0.0091, 0.091, 0.9, 8.2], "600 K": [0.0053, 0.053, 0.52, 4.9], "900 K": [0.0036, 0.036, 0.36, 3.4]}, "conductivity_over_relaxation_time_by_axis_1e18_per_ohm_m_s": {"a": {"300 K": [0.011, 0.11, 1.1, 9.7], "600 K": [0.0061, 0.061, 0.6, 5.6], "900 K": [0.004, 0.04, 0.4, 3.8]}, "c": {"300 K": [0.0054, 0.054, 0.54, 5.1], "600 K": [0.0037, 0.037, 0.37, 3.5], "900 K": [0.0027, 0.027, 0.27, 2.7]}}, "fermi_level_below_the_valence_band_top_eV": {"300 K": [-0.17, -0.11, -0.05, 0.01], "600 K": [-0.41, -0.29, -0.17, -0.05], "900 K": [-0.67, -0.49, -0.31, -0.13]}, "conductivity_mass_in_electron_masses": {"300 K": [3.1, 3.1, 3.1, 3.5], "600 K": [5.3, 5.3, 5.4, 5.7], "900 K": [7.9, 7.9, 7.9, 8.3]}, "seebeck_mass_in_electron_masses": {"300 K": [8.6, 8.6, 8.6, 8.3], "600 K": [7.5, 7.5, 7.4, 7.2], "900 K": [7.0, 7.0, 7.0, 6.9]}, "highest_power_factor_over_relaxation_time_1e10_W_per_m_K2_s": {"300 K": 27, "600 K": 30, "900 K": 29}, "doping_at_that_power_factor_per_cm3": {"300 K": 1e+21, "600 K": 1e+21, "900 K": 1e+21}, "seebeck_coefficient_at_that_power_factor_microvolt_per_K": {"300 K": 183, "600 K": 249, "900 K": 292}, "gap_of_these_bands_eV": 2.25}, "structure": {"cell": {"a": 5.522, "c": 13.763}, "sites": [["Ag", "6a", 0, 0, 0.25], ["Ta", "6b", 0, 0, 0], ["O", "18e", 0.442, 0, 0.25]], "relaxed_in": "r²SCAN", "starting_structure": "a calculated one from the Materials Project"}, "ground_state": {"method": "r²SCAN", "program": "dft", "energy_above_hull_meV_per_atom": 0, "magnetic_order": "none"}, "notes_on_the_results": {"notes": ["The bands have a gap of 2.25 eV, against a gap of 2.31 eV without spin–orbit coupling.", "Within 0.3 eV of their top, the valence bands have maxima at a point near k = (0.52, 0, 0.02) (6 valleys), at the zone-boundary point k = (0, 0.5, 1) (3 valleys, 0.01 eV lower), at a point near k = (0, 0, 0.89) (2 valleys, 0.17 eV lower), at the zone-boundary point k = (0, 0.5, 1) (3 valleys, 0.19 eV lower) and further off at other points. Here k is in the reciprocal axes of the conventional cell. Valleys with a barrier of under 15 meV between them count as one.", "The highest power factor is sought among the dopings of 10¹⁷ to 10²¹ per cm³ that give the coefficient the carriers' own sign, and leave the Fermi level within 0.5 eV of the gap. At 300, 600 and 900 K it is still rising at one of those limits."]}, "run_times": {"this_property": ["r²SCAN+SOC single point with band energies, 3 runs (10 atoms, 4×4×4 k-mesh): from 9 s (bands at 44 k-points) to 44 s (bands at 185 k-points) on 16 vCPUs (Intel Xeon), summing to 77 s.", "BoltzTraP2, band interpolation and Boltzmann transport (10 atoms, 12 bands, 380 irreducible k-points): 9 s on 4 vCPUs (AMD EPYC).", "BoltzTraP2, band interpolation and search for valleys (10 atoms, 12 bands, 380 irreducible k-points): 4 s on 4 vCPUs (AMD EPYC).", "Together these used 21 vCPU-minutes."]}}